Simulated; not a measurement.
{"property": "adsorption energy", "adsorbate": "OH", "adsorbate_name": "hydroxyl radical", "adsorbate_formula": "HO", "surface": "bare monoclinic HfO₂(001)", "series": ["Adsorption of OHx on bare monoclinic HfO₂(001), changing the number of H", "Adsorption of the radicals CH3, NH2, OH and F on bare monoclinic HfO₂(001), changing the element", "Adsorption of OH on bare HfO₂, changing its form and face", "Adsorption of OH on monoclinic HfO₂(001), changing how the surface is ended"], "definition": "The energy of the slab with one adsorbate, less those of the relaxed clean slab and the free adsorbate, so that a negative one means binding. It has no zero-point, thermal or spin–orbit term.", "method": "Plane-wave PAW DFT, with a dipole correction and Gaussian smearing of 0.01 eV, extrapolated to none. r²SCAN+rVV10 relaxed the slabs at a cutoff of 570 eV with the Γ point. rev-vdW-DF2, RPBE-D3, HSE06-D3 and ωB97M-V are self-consistent single points on those structures, at 510 eV (570 for ωB97M-V). D3 is the dftd3 library's, with zero damping for RPBE and Becke–Johnson damping for HSE06. The free adsorbate is in a box, at Γ. The DFT code's cutoffs are the middle of a smooth edge, and its single points have its search for lower electronic states. Its runs with the adsorbate are spin-polarised, with the total moment held.", "slab": "The slab was cut from the bulk crystal, with 4 trilayers, of which the lowest is held. Its back is bare and relaxed. Its cell has 64 O and 32 Hf, and one adsorbate on one side, which is 0.95 per nm².", "search": "The learned potential PET-MAD with D3 proposed poses from 80 starts and 24 further moves. DFT took a few steps in 8 trials, and went on to relax 2. The search was for the whole molecule, and didn't look for its reactions, whose products may lie much lower. Starts were put in contact, so a barrier may lie between the gas and a structure here.", "known_errors": "Against 25 measured energies of small molecules on bare MgO, TiO₂ and ZnO, r²SCAN+rVV10 passed our check. It missed them by 0.12 eV on average (20% of their mean), always binding too strongly, and changes between like cases by 0.08 eV (23%). The other methods' errors in the energies were 9% in rev-vdW-DF2, 17% in RPBE-D3, 24% in HSE06-D3 and 19% in ωB97M-V. None of those adsorbates was a radical or a reactive fragment, so this case counts as unchecked. In 76 adsorptions of molecules on silicon and, less often, its oxide and nitride, mostly weak ones, the mean differences from our values corrected to CCSD(T) were 8% (0.05 eV) for r²SCAN+rVV10, 10% for rev-vdW-DF2, 12% for ωB97M-V, 15% for RPBE-D3 and 17% for HSE06-D3. In 70 random cases, two searches that were at least as thorough as this one differed by over 0.05 eV in five (by up to 1.2 eV, or about 50%), and in a sixth only one of them found a minimum with the molecule whole. So a lower structure is missed in a few per cent or more. In 25 cases, 1.3 to 2 times the area moved the energy by 0.02 eV on average (1%), and 0.19 at most. In 27 cases on nine crystalline faces, a slab half as thick again moved it by 0.01 eV on average (1%) and 0.08 at most, but on rutile TiO₂(110) the thickness moved it by up to 0.3 eV (12%).", "notes": ["The energies here count from a higher, metastable form."], "adsorption_energy_eV": {"r²SCAN+rVV10": -2.79, "rev-vdW-DF2": -2.67, "RPBE-D3": -2.28, "HSE06-D3": -2.58, "ωB97M-V": -2.56}, "agreement": "The 5 functionals agree on the sign. They span 0.51 eV, or 18% of r²SCAN+rVV10's value.", "in_r²SCAN+rVV10": {"geometry": {"about": "A bond here is a distance within 0.4 Å of the sum of two covalent radii, or 0.3 Å with H.", "binding": "Its O is bonded to 2 Hf of the surface. Within the slab 1 Hf–O bond opened and 1 Hf–O bond formed.", "bonds_to_the_surface": {"adsorbate O to surface Hf (which had bonds to 6 O)": {"ang": [2.12], "bond_index_ICOBI": [0.61]}, "adsorbate O to surface Hf (which had bonds to 5 O)": {"ang": [2.33], "bond_index_ICOBI": [0.37]}}, "height_of_its_lowest_O_over_the_outermost_O_ang": 0.21, "its_most_changed_bonds_free_and_adsorbed_ang": {"O–H": [[0.973, 0.964]]}, "largest_move_in_the_slab_but_for_H_ang": {"O": 2.41}, "shortest_distance_to_its_periodic_images_ang": 9.91}, "parts_of_the_energy_eV": {"straining_the_slab": 3.06, "straining_the_adsorbate": 0.01, "joining_the_two_in_those_shapes": -5.86}, "rVV10's_term_within_the_whole_eV": -0.15, "bader_charges_e": {"net_on_the_adsorbate's_atoms": -0.71, "at_its_closest_bonds_before_and_after": {"surface Hf (which had bonds to 6 O)": [2.67, 2.68], "adsorbate O": [-0.56, -1.3], "surface Hf (which had bonds to 5 O)": [2.65, 2.69]}}, "dipole_of_the_free_adsorbate_debye": 1.64, "shift_of_the_vacuum_level_on_adsorption_eV": -0.22, "moments_muB": {"free_adsorbate": 1.0, "clean_slab": 0.0, "slab_with_the_adsorbate": 1.0, "of_which_on_the_adsorbate_by_hirshfeld": 0.0, "largest_on_an_atom_of_the_slab": {"O": 0.71}}, "vibrations": {"about": "Harmonic and unscaled. The slab is fixed. Modes against the surface are rough, and those under 100 cm⁻¹ aren't listed.", "free_per_cm": [3716], "adsorbed_per_cm": [3798, 846, 462, 372, 305, 182], "change_of_zero_point_energy_on_adsorption_eV": 0.14}, "other_relaxed_structures": [{"binding": "Its O is bonded to 2 Hf of the surface.", "closest_bonds": ["adsorbate O to surface Hf (which had bonds to 6 O), 2.12 Å", "adsorbate O to surface Hf (which had bonds to 5 O), 2.15 Å"], "energy_from_the_same_zero_eV": -2.65}], "structure": {"about": "In Å, from the slab's nearest atom, with z along the outward normal.", "cell_ang": [[10.179, 0.0, 0.0], [0.0, 10.368, 0.0], [0.0, 0.0, 27.0]], "adsorbate": ["O 1.29 -1.10 1.27", "H 0.98 -1.37 2.14"], "nearest_atoms_of_the_slab": ["Hf 0.00 0.00 0.00", "Hf 2.43 -2.88 0.32", "O 1.00 -3.81 1.34", "O 1.28 -1.71 -1.34", "O 3.63 -1.34 -0.40", "O 1.62 0.98 -0.88", "O -1.42 -1.34 -0.43", "O -1.13 1.28 0.91", "O 3.97 1.28 0.96", "O -1.35 -4.02 0.92", "Hf 2.80 -0.58 -2.24"]}}, "orbital_levels_from_the_vacuum_eV": {"about": "A thin slab's edges differ from a thick crystal's, and may be those of either face. An empty level within 1.2 eV of the vacuum is left out.", "r²SCAN+rVV10": {"clean_slab_over_the_whole_zone": {"highest_filled": -7.39, "lowest_empty": -3.16}, "free_adsorbate": {"highest_filled": -7.69, "lowest_empty": -5.34}, "with_the_adsorbate_on_the_mesh": {"highest_filled": -7.19, "lowest_empty": -5.76, "shares_of_those_on_the_adsorbate": [0.0, 0.0]}}, "HSE06": {"clean_slab_over_the_whole_zone": {"highest_filled": -8.09, "lowest_empty": -2.76}, "free_adsorbate": {"highest_filled": -8.82, "lowest_empty": -4.72}, "with_the_adsorbate_on_the_mesh": {"highest_filled": -7.9, "lowest_empty": -5.2, "shares_of_those_on_the_adsorbate": [0.0, 0.0]}}}, "runs_below": "They are those on the slab with its adsorbate, and any that ran out of memory. The references' had like inputs, and are left out with their warnings. The first steps were stopped after six on purpose, which the DFT code can call a failure.", "run_times": ["search for poses with the learned potential PET-MAD-S 1.6.0 and D3 (98 atoms): 412 s on 16 vCPUs (Intel Xeon).", "r²SCAN+rVV10 first steps from several poses in the DFT code, 2 runs (98 atoms): 603 to 700 s each on 8 vCPUs (AMD EPYC).", "r²SCAN+rVV10 relaxation, 2 runs (98 atoms): 220 to 310 s each on 8 vCPUs (AMD EPYC, Intel Xeon).", "r²SCAN+rVV10 forces at displaced structures, for vibrations, in the DFT code (98 atoms): 648 s on 8 vCPUs (AMD EPYC).", "r²SCAN+rVV10 single point, 2 runs (98 atoms): 162 to 274 s each on 8 vCPUs (AMD EPYC).", "rev-vdW-DF2 and RPBE single points (98 atoms): 183 s on 8 vCPUs (AMD EPYC).", "HSE06 single point (98 atoms): 32 s on one H200.", "ωB97M-V single point (98 atoms): 80 s on one H200."]}